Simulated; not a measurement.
{"series": "Oxygen vacancies in amorphous In–W oxide (In:W = 5:1)", "what_changes": "the site, named by the metals about the O that was taken out", "about": "These values are gathered from the members' own records, and the series may have further members that aren't given here. A pair of members is compared in the methods that have both. The methods disagree on it if two put it in opposite orders, each by more than any stated margin, and it's otherwise too close to tell if one is within that margin. Signs are counted likewise. A percentage is null where the mean size is within the margin. Agreement between methods doesn't show that they're right.", "quantities": [{"quantity": "the level (+2/0) from the conduction edge, in eV", "methods_and_checks": ["Plane-wave PAW DFT, in periodic amorphous cells of 52 to 72 metal atoms that a learned potential quenched and r²SCAN relaxed. r²SCAN found the structures, and the hybrids are single points there. DD-PBE0 has 1/ε∞ of exact exchange, and HISS is a double range-separated hybrid. \"HSE06, relaxed\" is no single point, but has each structure converged again in HSE06. At each charge DFT relaxed starting structures about the site, and for a full shell that stayed there a learned potential proposed more. The lowest form at the site was taken, which needn't be the lowest in the cell. Where hops were searched, it then settled, step by step, into any lower minimum that it reaches with its electrons kept, either over less than 0.2 eV or, if that minimum is no hop away, by a way no higher than its lowest hop. Values are for the settled form unless they say otherwise. No search was made for single electrons on one or two W ions, which r²SCAN may not hold. A vacancy lies at that O site of the perfect film which is left over when all O are matched to those by the least movement, so it can move while trapped electrons stay on some of the same metals. An ionised one often settles at another site, and its main level then includes that move. Annealing, which wasn't done, would let an ionised one find lower sites and the glass close up further about it, and so raise its levels. Where no other start held two electrons, some moved metals or an O by 1 to 3 Å to make room for them, and how fast such a form arises is unknown. A formation energy has the Fermi level at the conduction edge, counts O from ½O₂ and H from ½H₂ at rest, and has Kumagai and Oba's correction for a charge's images. A level (q/q′) is the Fermi level at which those charges tie. Levels are counted from the same method's conduction edge in the perfect cell, with its atoms at rest, so a negative one is in the gap and a positive one in the band. A site that has no such form, as one that traps nothing, has no value. A random sample of defects was repeated, across some tens of amorphous oxides of In or Sn with various other cations. From each method's conduction edge, 136 levels lay on average 0.53 eV higher in r²SCAN than in the RPA with G₀W₀'s edge, and 0.38 higher in HSE06 (20 and 14% of G₀W₀'s gap). DD-PBE0's and HISS's differed from the RPA's by 2 and 4% of it (root mean squares), though their gaps are 19 and 23% wider. None of those was a one-electron level, or that of a hydroxyl's own search. Shallow forms may ionise in a larger cell. Nothing that this method gives for defects in this film has been checked against measurements. Against six measured amorphous oxides with Sn or Mg, HSE06's gaps were on average 31% too narrow, and HISS's and DD-PBE0's 12 and 15% off (root mean squares). What follows is of the same method in oxides of In, Ga and Zn alone. We found no measured thermodynamic level or formation energy of this defect in an amorphous film, so those and their trends with composition are unchecked. In crystalline ZnO, each method makes the vacancy deep, with no stable +1 charge, as is observed. Its filled level's depth there was 32% (1.0 eV) less than its absorption peak's energy in HSE06, which misses our bar of 0.8 eV, and 9 to 11% less in DD-PBE0 and HISS. With no bar set, 53 neutral vacancies' filled levels in amorphous InGaZnO₄ were compared with the mean optical depths of states in two sorts of transistor, which were put down to vacancies only by comparison with DFT. On average HSE06's were 17 and 31% too shallow, DD-PBE0's 36 and 13% too deep, and HISS's within 15%. HSE06's gap of amorphous InGaZnO₄ is 21% under measured ones, and DD-PBE0's and HISS's are 8 to 9% over."], "members": [{"member": "cell 1, site 114 (In4)", "r²SCAN": -0.02, "DD-PBE0": -0.59, "HISS": -0.55, "HSE06, relaxed": -0.3}, {"member": "cell 1, site 85 (InW)", "r²SCAN": 0.94, "HSE06": 0.72, "DD-PBE0": 0.38, "HISS": 0.4}, {"member": "cell 1, site 86 (In4)", "r²SCAN": 0.16, "HSE06": 0.08, "DD-PBE0": -0.25, "HISS": -0.01, "HSE06, relaxed": 0.04}, {"member": "cell 1, site 89 (In3)", "note": "Its defect led to a lower form of the cell.", "r²SCAN": 0.44, "HSE06": 0.2, "DD-PBE0": -0.16, "HISS": -0.14, "HSE06, relaxed": 0.17}, {"member": "cell 2, site 117 (In2W)", "r²SCAN": 0.2, "HSE06": -0.05, "HSE06, relaxed": -0.07}, {"member": "cell 2, site 160 (In3)", "r²SCAN": 0.22, "HSE06": 0.05, "DD-PBE0": -0.3, "HISS": -0.2}, {"member": "cell 2, site 163 (In3)", "r²SCAN": 0.09, "HSE06": -0.06, "DD-PBE0": -0.4, "HSE06, relaxed": -0.11}, {"member": "cell 2, site 68 (W)", "r²SCAN": 0.67, "HSE06": 0.5, "DD-PBE0": 0.15, "HISS": 0.22, "HSE06, relaxed": 0.48}, {"member": "cell 3, site 117 (In3)", "r²SCAN": -0.59, "HSE06": -0.77, "DD-PBE0": -1.13, "HISS": -1.04, "HSE06, relaxed": -0.8}, {"member": "cell 3, site 143 (In2W)", "note": "It traps nothing in r²SCAN."}, {"member": "cell 3, site 161 (In4)", "r²SCAN": 0.11, "HSE06": -0.11, "DD-PBE0": -0.46, "HISS": -0.42, "HSE06, relaxed": -0.13}, {"member": "cell 3, site 64 (In3)", "r²SCAN": -0.51, "HSE06": -0.74, "DD-PBE0": -1.1, "HISS": -1.08, "HSE06, relaxed": -0.78}, {"member": "cell 4, site 111 (In2W2)", "note": "Its defect led to a lower form of the cell.", "r²SCAN": 0.52, "HSE06": 0.23, "DD-PBE0": -0.12, "HISS": -0.17, "HSE06, relaxed": 0.19}, {"member": "cell 4, site 127 (In2W)", "note": "Its defect led to a lower form of the cell.", "r²SCAN": 0.43, "HSE06": 0.22, "DD-PBE0": -0.13, "HISS": -0.07, "HSE06, relaxed": 0.17}, {"member": "cell 4, site 128 (In4)", "note": "Its defect led to a lower form of the cell.", "r²SCAN": -0.29, "DD-PBE0": -0.73, "HISS": -0.53, "HSE06, relaxed": -0.43}, {"member": "cell 4, site 162 (In3)", "r²SCAN": -0.54, "HSE06": -0.82, "DD-PBE0": -1.17, "HISS": -1.19, "HSE06, relaxed": -0.85}, {"member": "cell 5, site 138 (In2W2)", "r²SCAN": 1.26, "HSE06": 1.1, "DD-PBE0": 0.75, "HISS": 0.85}, {"member": "cell 5, site 60 (In4)", "r²SCAN": 0.6, "HSE06": 0.4, "DD-PBE0": 0.05, "HISS": 0.1, "HSE06, relaxed": 0.36}, {"member": "cell 5, site 61 (In3)", "r²SCAN": 0.15, "HSE06": -0.02, "DD-PBE0": -0.37, "HISS": -0.32, "HSE06, relaxed": -0.04}, {"member": "cell 5, site 77 (InW2)", "note": "Its defect led to a lower form of the cell.", "r²SCAN": 1.03, "HSE06": 0.87, "DD-PBE0": 0.52, "HISS": 0.55, "HSE06, relaxed": 0.86}, {"member": "cell 6, site 117 (In2W)", "r²SCAN": 0.44, "HSE06": 0.34, "DD-PBE0": 0.0, "HISS": 0.13, "HSE06, relaxed": 0.31}, {"member": "cell 6, site 156 (In4)", "r²SCAN": 0.98, "HSE06": 0.81, "DD-PBE0": 0.47, "HISS": 0.56, "HSE06, relaxed": 0.74}, {"member": "cell 6, site 91 (In4)", "r²SCAN": -0.14, "HSE06": -0.36, "DD-PBE0": -0.7, "HISS": -0.67}, {"member": "cell 6, site 94 (In3W)", "r²SCAN": 0.66, "HSE06": 0.63, "DD-PBE0": 0.3, "HISS": 0.61, "HSE06, relaxed": 0.59}]}, {"quantity": "the level (+2/0) from the conduction edge once each charge has made the most downhill of its lowest few hops, if any, in eV", "methods_and_checks": ["Plane-wave PAW DFT, in periodic amorphous cells of 52 to 72 metal atoms that a learned potential quenched and r²SCAN relaxed. r²SCAN found the structures, and the hybrids are single points there. DD-PBE0 has 1/ε∞ of exact exchange, and HISS is a double range-separated hybrid. \"HSE06, relaxed\" is no single point, but has each structure converged again in HSE06. At each charge DFT relaxed starting structures about the site, and for a full shell that stayed there a learned potential proposed more. The lowest form at the site was taken, which needn't be the lowest in the cell. Where hops were searched, it then settled, step by step, into any lower minimum that it reaches with its electrons kept, either over less than 0.2 eV or, if that minimum is no hop away, by a way no higher than its lowest hop. Values are for the settled form unless they say otherwise. No search was made for single electrons on one or two W ions, which r²SCAN may not hold. A vacancy lies at that O site of the perfect film which is left over when all O are matched to those by the least movement, so it can move while trapped electrons stay on some of the same metals. An ionised one often settles at another site, and its main level then includes that move. Annealing, which wasn't done, would let an ionised one find lower sites and the glass close up further about it, and so raise its levels. Where no other start held two electrons, some moved metals or an O by 1 to 3 Å to make room for them, and how fast such a form arises is unknown. A formation energy has the Fermi level at the conduction edge, counts O from ½O₂ and H from ½H₂ at rest, and has Kumagai and Oba's correction for a charge's images. A level (q/q′) is the Fermi level at which those charges tie. Levels are counted from the same method's conduction edge in the perfect cell, with its atoms at rest, so a negative one is in the gap and a positive one in the band. A site that has no such form, as one that traps nothing, has no value. A random sample of defects was repeated, across some tens of amorphous oxides of In or Sn with various other cations. From each method's conduction edge, 136 levels lay on average 0.53 eV higher in r²SCAN than in the RPA with G₀W₀'s edge, and 0.38 higher in HSE06 (20 and 14% of G₀W₀'s gap). DD-PBE0's and HISS's differed from the RPA's by 2 and 4% of it (root mean squares), though their gaps are 19 and 23% wider. None of those was a one-electron level, or that of a hydroxyl's own search. Shallow forms may ionise in a larger cell. Nothing that this method gives for defects in this film has been checked against measurements. Against six measured amorphous oxides with Sn or Mg, HSE06's gaps were on average 31% too narrow, and HISS's and DD-PBE0's 12 and 15% off (root mean squares). What follows is of the same method in oxides of In, Ga and Zn alone. We found no measured thermodynamic level or formation energy of this defect in an amorphous film, so those and their trends with composition are unchecked. In crystalline ZnO, each method makes the vacancy deep, with no stable +1 charge, as is observed. Its filled level's depth there was 32% (1.0 eV) less than its absorption peak's energy in HSE06, which misses our bar of 0.8 eV, and 9 to 11% less in DD-PBE0 and HISS. With no bar set, 53 neutral vacancies' filled levels in amorphous InGaZnO₄ were compared with the mean optical depths of states in two sorts of transistor, which were put down to vacancies only by comparison with DFT. On average HSE06's were 17 and 31% too shallow, DD-PBE0's 36 and 13% too deep, and HISS's within 15%. HSE06's gap of amorphous InGaZnO₄ is 21% under measured ones, and DD-PBE0's and HISS's are 8 to 9% over."], "members": [{"member": "cell 1, site 114 (In4)", "r²SCAN": 0.15, "HSE06": 0.05, "DD-PBE0": -0.29, "HISS": -0.16, "HSE06, relaxed": 0.02}, {"member": "cell 1, site 85 (InW)", "r²SCAN": 0.94, "HSE06": 0.72, "DD-PBE0": 0.38, "HISS": 0.4}, {"member": "cell 1, site 86 (In4)", "r²SCAN": 0.03, "HSE06": -0.12, "DD-PBE0": -0.46, "HISS": -0.36, "HSE06, relaxed": -0.15}, {"member": "cell 1, site 89 (In3)", "note": "Its defect led to a lower form of the cell.", "r²SCAN": 0.44, "HSE06": 0.2, "DD-PBE0": -0.16, "HISS": -0.14, "HSE06, relaxed": 0.17}, {"member": "cell 2, site 117 (In2W)", "r²SCAN": 0.2, "HSE06": -0.05, "HSE06, relaxed": -0.07}, {"member": "cell 2, site 160 (In3)", "r²SCAN": 0.12, "HSE06": -0.05, "DD-PBE0": -0.41, "HISS": -0.36}, {"member": "cell 2, site 163 (In3)", "r²SCAN": 0.09, "HSE06": -0.06, "DD-PBE0": -0.4, "HSE06, relaxed": -0.11}, {"member": "cell 2, site 68 (W)", "r²SCAN": 0.61, "HSE06": 0.52, "DD-PBE0": 0.18, "HSE06, relaxed": 0.5}, {"member": "cell 3, site 117 (In3)", "r²SCAN": -0.22, "HSE06": -0.34, "DD-PBE0": -0.69, "HISS": -0.59, "HSE06, relaxed": -0.36}, {"member": "cell 3, site 161 (In4)", "r²SCAN": 0.15, "HSE06": -0.15, "DD-PBE0": -0.5, "HISS": -0.54, "HSE06, relaxed": -0.18}, {"member": "cell 3, site 64 (In3)", "r²SCAN": -0.21, "HSE06": -0.44, "DD-PBE0": -0.79, "HISS": -0.77, "HSE06, relaxed": -0.48}, {"member": "cell 4, site 111 (In2W2)", "note": "Its defect led to a lower form of the cell.", "r²SCAN": 0.27, "HSE06": -0.05, "DD-PBE0": -0.4, "HISS": -0.5, "HSE06, relaxed": -0.1}, {"member": "cell 4, site 127 (In2W)", "note": "Its defect led to a lower form of the cell.", "r²SCAN": 0.43, "HSE06": 0.22, "DD-PBE0": -0.13, "HISS": -0.07, "HSE06, relaxed": 0.17}, {"member": "cell 4, site 128 (In4)", "note": "Its defect led to a lower form of the cell.", "r²SCAN": -0.01, "HSE06": -0.08, "DD-PBE0": -0.42, "HISS": -0.19, "HSE06, relaxed": -0.11}, {"member": "cell 4, site 162 (In3)", "r²SCAN": -0.27, "HSE06": -0.52, "DD-PBE0": -0.87, "HISS": -0.82}, {"member": "cell 5, site 138 (In2W2)", "r²SCAN": 1.48, "HSE06": 1.27, "DD-PBE0": 0.93, "HISS": 1.03, "HSE06, relaxed": 1.23}, {"member": "cell 5, site 60 (In4)", "r²SCAN": 0.51, "HSE06": 0.38, "DD-PBE0": 0.04, "HISS": 0.2, "HSE06, relaxed": 0.35}, {"member": "cell 5, site 61 (In3)", "r²SCAN": 0.47, "HSE06": 0.3, "DD-PBE0": -0.04, "HISS": 0.04, "HSE06, relaxed": 0.28}, {"member": "cell 5, site 77 (InW2)", "note": "Its defect led to a lower form of the cell.", "r²SCAN": 0.79, "HSE06": 0.67, "DD-PBE0": 0.32, "HISS": 0.42, "HSE06, relaxed": 0.66}, {"member": "cell 6, site 117 (In2W)", "r²SCAN": 0.44, "HSE06": 0.34, "DD-PBE0": 0.0, "HISS": 0.13, "HSE06, relaxed": 0.31}, {"member": "cell 6, site 156 (In4)", "r²SCAN": 0.98, "HSE06": 0.81, "DD-PBE0": 0.47, "HISS": 0.56, "HSE06, relaxed": 0.74}, {"member": "cell 6, site 91 (In4)", "r²SCAN": -0.31, "HSE06": -0.44, "DD-PBE0": -0.79, "HISS": -0.72, "HSE06, relaxed": -0.47}, {"member": "cell 6, site 94 (In3W)", "r²SCAN": 0.91, "HSE06": 0.87, "DD-PBE0": 0.54, "HISS": 0.81, "HSE06, relaxed": 0.83}]}, {"quantity": "the level (+2/0) from the conduction edge with both charges at the chosen site, before any settling elsewhere, in eV", "methods_and_checks": ["Plane-wave PAW DFT, in periodic amorphous cells of 52 to 72 metal atoms that a learned potential quenched and r²SCAN relaxed. r²SCAN found the structures, and the hybrids are single points there. DD-PBE0 has 1/ε∞ of exact exchange, and HISS is a double range-separated hybrid. \"HSE06, relaxed\" is no single point, but has each structure converged again in HSE06. At each charge DFT relaxed starting structures about the site, and for a full shell that stayed there a learned potential proposed more. The lowest form at the site was taken, which needn't be the lowest in the cell. Where hops were searched, it then settled, step by step, into any lower minimum that it reaches with its electrons kept, either over less than 0.2 eV or, if that minimum is no hop away, by a way no higher than its lowest hop. Values are for the settled form unless they say otherwise. No search was made for single electrons on one or two W ions, which r²SCAN may not hold. A vacancy lies at that O site of the perfect film which is left over when all O are matched to those by the least movement, so it can move while trapped electrons stay on some of the same metals. An ionised one often settles at another site, and its main level then includes that move. Annealing, which wasn't done, would let an ionised one find lower sites and the glass close up further about it, and so raise its levels. Where no other start held two electrons, some moved metals or an O by 1 to 3 Å to make room for them, and how fast such a form arises is unknown. A formation energy has the Fermi level at the conduction edge, counts O from ½O₂ and H from ½H₂ at rest, and has Kumagai and Oba's correction for a charge's images. A level (q/q′) is the Fermi level at which those charges tie. Levels are counted from the same method's conduction edge in the perfect cell, with its atoms at rest, so a negative one is in the gap and a positive one in the band. A site that has no such form, as one that traps nothing, has no value. A random sample of defects was repeated, across some tens of amorphous oxides of In or Sn with various other cations. From each method's conduction edge, 136 levels lay on average 0.53 eV higher in r²SCAN than in the RPA with G₀W₀'s edge, and 0.38 higher in HSE06 (20 and 14% of G₀W₀'s gap). DD-PBE0's and HISS's differed from the RPA's by 2 and 4% of it (root mean squares), though their gaps are 19 and 23% wider. None of those was a one-electron level, or that of a hydroxyl's own search. Shallow forms may ionise in a larger cell. Nothing that this method gives for defects in this film has been checked against measurements. Against six measured amorphous oxides with Sn or Mg, HSE06's gaps were on average 31% too narrow, and HISS's and DD-PBE0's 12 and 15% off (root mean squares). What follows is of the same method in oxides of In, Ga and Zn alone. We found no measured thermodynamic level or formation energy of this defect in an amorphous film, so those and their trends with composition are unchecked. In crystalline ZnO, each method makes the vacancy deep, with no stable +1 charge, as is observed. Its filled level's depth there was 32% (1.0 eV) less than its absorption peak's energy in HSE06, which misses our bar of 0.8 eV, and 9 to 11% less in DD-PBE0 and HISS. With no bar set, 53 neutral vacancies' filled levels in amorphous InGaZnO₄ were compared with the mean optical depths of states in two sorts of transistor, which were put down to vacancies only by comparison with DFT. On average HSE06's were 17 and 31% too shallow, DD-PBE0's 36 and 13% too deep, and HISS's within 15%. HSE06's gap of amorphous InGaZnO₄ is 21% under measured ones, and DD-PBE0's and HISS's are 8 to 9% over."], "members": [{"member": "cell 1, site 114 (In4)", "r²SCAN": -0.02, "DD-PBE0": -0.59, "HISS": -0.55, "HSE06, relaxed": -0.3}, {"member": "cell 1, site 86 (In4)", "r²SCAN": -0.16, "DD-PBE0": -0.67, "HISS": -0.56, "HSE06, relaxed": -0.37}, {"member": "cell 2, site 117 (In2W)", "r²SCAN": 0.02, "HSE06": -0.16, "DD-PBE0": -0.5, "HISS": -0.41, "HSE06, relaxed": -0.19}, {"member": "cell 2, site 163 (In3)", "r²SCAN": 0.0, "HSE06": -0.26, "DD-PBE0": -0.61, "HISS": -0.56, "HSE06, relaxed": -0.31}, {"member": "cell 2, site 68 (W)", "r²SCAN": 0.67, "HSE06": 0.5, "DD-PBE0": 0.15, "HISS": 0.22, "HSE06, relaxed": 0.48}, {"member": "cell 3, site 117 (In3)", "r²SCAN": -0.59, "HSE06": -0.77, "DD-PBE0": -1.13, "HISS": -1.04, "HSE06, relaxed": -0.8}, {"member": "cell 3, site 161 (In4)", "r²SCAN": -1.5, "HSE06": -1.72, "DD-PBE0": -2.07, "HISS": -2.1}, {"member": "cell 3, site 64 (In3)", "r²SCAN": -0.51, "HSE06": -0.74, "DD-PBE0": -1.1, "HISS": -1.08, "HSE06, relaxed": -0.78}, {"member": "cell 4, site 128 (In4)", "note": "Its defect led to a lower form of the cell.", "r²SCAN": -0.29, "DD-PBE0": -0.73, "HISS": -0.53, "HSE06, relaxed": -0.43}, {"member": "cell 4, site 162 (In3)", "r²SCAN": -0.54, "HSE06": -0.82, "DD-PBE0": -1.17, "HISS": -1.19, "HSE06, relaxed": -0.85}, {"member": "cell 5, site 60 (In4)", "r²SCAN": -0.64, "HSE06": -0.87, "DD-PBE0": -1.22, "HISS": -1.25, "HSE06, relaxed": -0.87}, {"member": "cell 5, site 61 (In3)", "r²SCAN": -0.23, "HSE06": -0.42, "DD-PBE0": -0.77, "HISS": -0.74, "HSE06, relaxed": -0.43}, {"member": "cell 5, site 77 (InW2)", "note": "Its defect led to a lower form of the cell.", "r²SCAN": 0.37, "HSE06": 0.2, "DD-PBE0": -0.16, "HISS": -0.18, "HSE06, relaxed": 0.21}, {"member": "cell 6, site 117 (In2W)", "r²SCAN": 0.15, "HSE06": -0.08, "DD-PBE0": -0.42, "HISS": -0.4, "HSE06, relaxed": -0.11}, {"member": "cell 6, site 156 (In4)", "r²SCAN": 0.98, "HSE06": 0.81, "DD-PBE0": 0.47, "HISS": 0.56, "HSE06, relaxed": 0.74}, {"member": "cell 6, site 91 (In4)", "r²SCAN": -0.14, "HSE06": -0.36, "DD-PBE0": -0.7, "HISS": -0.67}]}, {"quantity": "the formation energy at charge +2, in eV", "methods_and_checks": ["Plane-wave PAW DFT, in periodic amorphous cells of 52 to 72 metal atoms that a learned potential quenched and r²SCAN relaxed. r²SCAN found the structures, and the hybrids are single points there. DD-PBE0 has 1/ε∞ of exact exchange, and HISS is a double range-separated hybrid. \"HSE06, relaxed\" is no single point, but has each structure converged again in HSE06. At each charge DFT relaxed starting structures about the site, and for a full shell that stayed there a learned potential proposed more. The lowest form at the site was taken, which needn't be the lowest in the cell. Where hops were searched, it then settled, step by step, into any lower minimum that it reaches with its electrons kept, either over less than 0.2 eV or, if that minimum is no hop away, by a way no higher than its lowest hop. Values are for the settled form unless they say otherwise. No search was made for single electrons on one or two W ions, which r²SCAN may not hold. A vacancy lies at that O site of the perfect film which is left over when all O are matched to those by the least movement, so it can move while trapped electrons stay on some of the same metals. An ionised one often settles at another site, and its main level then includes that move. Annealing, which wasn't done, would let an ionised one find lower sites and the glass close up further about it, and so raise its levels. Where no other start held two electrons, some moved metals or an O by 1 to 3 Å to make room for them, and how fast such a form arises is unknown. A formation energy has the Fermi level at the conduction edge, counts O from ½O₂ and H from ½H₂ at rest, and has Kumagai and Oba's correction for a charge's images. A level (q/q′) is the Fermi level at which those charges tie. Levels are counted from the same method's conduction edge in the perfect cell, with its atoms at rest, so a negative one is in the gap and a positive one in the band. A site that has no such form, as one that traps nothing, has no value. A random sample of defects was repeated, across some tens of amorphous oxides of In or Sn with various other cations. From each method's conduction edge, 136 levels lay on average 0.53 eV higher in r²SCAN than in the RPA with G₀W₀'s edge, and 0.38 higher in HSE06 (20 and 14% of G₀W₀'s gap). DD-PBE0's and HISS's differed from the RPA's by 2 and 4% of it (root mean squares), though their gaps are 19 and 23% wider. None of those was a one-electron level, or that of a hydroxyl's own search. Shallow forms may ionise in a larger cell. Nothing that this method gives for defects in this film has been checked against measurements. Against six measured amorphous oxides with Sn or Mg, HSE06's gaps were on average 31% too narrow, and HISS's and DD-PBE0's 12 and 15% off (root mean squares). What follows is of the same method in oxides of In, Ga and Zn alone. We found no measured thermodynamic level or formation energy of this defect in an amorphous film, so those and their trends with composition are unchecked. In crystalline ZnO, each method makes the vacancy deep, with no stable +1 charge, as is observed. Its filled level's depth there was 32% (1.0 eV) less than its absorption peak's energy in HSE06, which misses our bar of 0.8 eV, and 9 to 11% less in DD-PBE0 and HISS. With no bar set, 53 neutral vacancies' filled levels in amorphous InGaZnO₄ were compared with the mean optical depths of states in two sorts of transistor, which were put down to vacancies only by comparison with DFT. On average HSE06's were 17 and 31% too shallow, DD-PBE0's 36 and 13% too deep, and HISS's within 15%. HSE06's gap of amorphous InGaZnO₄ is 21% under measured ones, and DD-PBE0's and HISS's are 8 to 9% over."], "members": [{"member": "cell 1, site 114 (In4)", "r²SCAN": 3.67, "HSE06": 3.84, "DD-PBE0": 4.56, "HISS": 4.91, "HSE06, relaxed": 3.93}, {"member": "cell 1, site 85 (InW)", "r²SCAN": 2.61, "HSE06": 2.84, "DD-PBE0": 3.56, "HISS": 3.89}, {"member": "cell 1, site 86 (In4)", "r²SCAN": 2.91, "HSE06": 2.79, "DD-PBE0": 3.51, "HISS": 3.51, "HSE06, relaxed": 2.86}, {"member": "cell 1, site 89 (In3)", "note": "Its own metals are In4. Its defect led to a lower form of the cell.", "r²SCAN": 2.5, "HSE06": 2.61, "DD-PBE0": 3.35, "HISS": 3.55, "HSE06, relaxed": 2.68}, {"member": "cell 2, site 117 (In2W)", "note": "Its own metals are InW.", "r²SCAN": 3.57, "HSE06": 3.87, "DD-PBE0": 4.61, "HISS": 5.08, "HSE06, relaxed": 3.92}, {"member": "cell 2, site 160 (In3)", "r²SCAN": 2.99, "HSE06": 3.14, "DD-PBE0": 3.87, "HISS": 4.13}, {"member": "cell 2, site 163 (In3)", "r²SCAN": 3.09, "HSE06": 3.07, "DD-PBE0": 3.79, "HISS": 3.81, "HSE06, relaxed": 3.15}, {"member": "cell 2, site 68 (W)", "r²SCAN": 3.09, "HSE06": 3.12, "DD-PBE0": 3.84, "HISS": 3.9, "HSE06, relaxed": 3.17}, {"member": "cell 3, site 117 (In3)", "r²SCAN": 3.94, "HSE06": 4.18, "DD-PBE0": 4.91, "HISS": 5.18, "HSE06, relaxed": 4.23}, {"member": "cell 3, site 143 (In2W)", "note": "Its own metals are InW.", "r²SCAN": 3.74, "HSE06": 3.88, "DD-PBE0": 4.61, "HISS": 4.87, "HSE06, relaxed": 3.94}, {"member": "cell 3, site 161 (In4)", "note": "Its own metals are In2W.", "r²SCAN": 3.07, "HSE06": 3.24, "DD-PBE0": 3.97, "HISS": 4.27, "HSE06, relaxed": 3.29}, {"member": "cell 3, site 64 (In3)", "r²SCAN": 4.25, "HSE06": 4.51, "DD-PBE0": 5.25, "HISS": 5.69, "HSE06, relaxed": 4.58}, {"member": "cell 4, site 111 (In2W2)", "note": "Its own metals are In2W. Its defect led to a lower form of the cell.", "r²SCAN": 2.89, "HSE06": 3.2, "DD-PBE0": 3.94, "HISS": 4.44, "HSE06, relaxed": 3.28}, {"member": "cell 4, site 127 (In2W)", "note": "Its own metals are InW. Its defect led to a lower form of the cell.", "r²SCAN": 2.66, "HSE06": 2.9, "DD-PBE0": 3.62, "HISS": 4.01, "HSE06, relaxed": 3.0}, {"member": "cell 4, site 128 (In4)", "note": "Its defect led to a lower form of the cell.", "r²SCAN": 3.31, "HSE06": 3.46, "DD-PBE0": 4.19, "HISS": 4.42, "HSE06, relaxed": 3.56}, {"member": "cell 4, site 162 (In3)", "r²SCAN": 3.68, "HSE06": 3.91, "DD-PBE0": 4.65, "HISS": 5.01, "HSE06, relaxed": 3.99}, {"member": "cell 5, site 138 (In2W2)", "note": "Its own metals are In2W.", "r²SCAN": 3.5, "HSE06": 3.57, "DD-PBE0": 4.3, "HISS": 4.6}, {"member": "cell 5, site 60 (In4)", "note": "Its own metals are In3.", "r²SCAN": 2.52, "HSE06": 2.61, "DD-PBE0": 3.33, "HISS": 3.57, "HSE06, relaxed": 2.66}, {"member": "cell 5, site 61 (In3)", "note": "Its own metals are In3W.", "r²SCAN": 3.17, "HSE06": 3.26, "DD-PBE0": 3.99, "HISS": 4.29, "HSE06, relaxed": 3.29}, {"member": "cell 5, site 77 (InW2)", "note": "Its own metals are In2W. Its defect led to a lower form of the cell.", "r²SCAN": 2.7, "HSE06": 2.76, "DD-PBE0": 3.48, "HISS": 3.67, "HSE06, relaxed": 2.81}, {"member": "cell 6, site 117 (In2W)", "note": "Its own metals are In3.", "r²SCAN": 2.45, "HSE06": 2.42, "DD-PBE0": 3.13, "HISS": 3.23, "HSE06, relaxed": 2.48}, {"member": "cell 6, site 156 (In4)", "r²SCAN": 3.1, "HSE06": 3.26, "DD-PBE0": 3.99, "HISS": 4.31, "HSE06, relaxed": 3.35}, {"member": "cell 6, site 91 (In4)", "r²SCAN": 4.09, "HSE06": 4.29, "DD-PBE0": 5.01, "HISS": 5.34, "HSE06, relaxed": 4.36}, {"member": "cell 6, site 94 (In3W)", "note": "Its own metals are In4.", "r²SCAN": 2.96, "HSE06": 2.9, "DD-PBE0": 3.62, "HISS": 3.64, "HSE06, relaxed": 2.96}], "agreement": {"margin": 0.05, "all methods": {"on_each_member's_sign": {"agree": 24, "disagree": 0}, "on_each_pair's_order": {"agree": 232, "disagree": 24, "too_close_to_tell": 20}}, "HSE06 against r²SCAN": {"on_each_member's_sign": {"agree": 24, "disagree": 0}, "on_each_pair's_order": {"agree": 243, "disagree": 7, "too_close_to_tell": 26}, "mean_difference": 0.132, "mean_absolute_difference_as_percent_of_the_mean_size": 4.7, "mean_absolute_difference_in_changes_between_members_as_percent_of_their_mean_size": 22.1}, "DD-PBE0 against r²SCAN": {"on_each_member's_sign": {"agree": 24, "disagree": 0}, "on_each_pair's_order": {"agree": 241, "disagree": 7, "too_close_to_tell": 28}, "mean_difference": 0.859, "mean_absolute_difference_as_percent_of_the_mean_size": 27.0, "mean_absolute_difference_in_changes_between_members_as_percent_of_their_mean_size": 23.1}, "HISS against r²SCAN": {"on_each_member's_sign": {"agree": 24, "disagree": 0}, "on_each_pair's_order": {"agree": 232, "disagree": 23, "too_close_to_tell": 21}, "mean_difference": 1.12, "mean_absolute_difference_as_percent_of_the_mean_size": 35.1, "mean_absolute_difference_in_changes_between_members_as_percent_of_their_mean_size": 48.5}, "HSE06, relaxed against r²SCAN": {"on_each_member's_sign": {"agree": 21, "disagree": 0}, "on_each_pair's_order": {"agree": 184, "disagree": 5, "too_close_to_tell": 21}, "mean_difference": 0.197, "mean_absolute_difference_as_percent_of_the_mean_size": 6.3, "mean_absolute_difference_in_changes_between_members_as_percent_of_their_mean_size": 23.6}}}, {"quantity": "the formation energy at charge 0, in eV", "methods_and_checks": ["Plane-wave PAW DFT, in periodic amorphous cells of 52 to 72 metal atoms that a learned potential quenched and r²SCAN relaxed. r²SCAN found the structures, and the hybrids are single points there. DD-PBE0 has 1/ε∞ of exact exchange, and HISS is a double range-separated hybrid. \"HSE06, relaxed\" is no single point, but has each structure converged again in HSE06. At each charge DFT relaxed starting structures about the site, and for a full shell that stayed there a learned potential proposed more. The lowest form at the site was taken, which needn't be the lowest in the cell. Where hops were searched, it then settled, step by step, into any lower minimum that it reaches with its electrons kept, either over less than 0.2 eV or, if that minimum is no hop away, by a way no higher than its lowest hop. Values are for the settled form unless they say otherwise. No search was made for single electrons on one or two W ions, which r²SCAN may not hold. A vacancy lies at that O site of the perfect film which is left over when all O are matched to those by the least movement, so it can move while trapped electrons stay on some of the same metals. An ionised one often settles at another site, and its main level then includes that move. Annealing, which wasn't done, would let an ionised one find lower sites and the glass close up further about it, and so raise its levels. Where no other start held two electrons, some moved metals or an O by 1 to 3 Å to make room for them, and how fast such a form arises is unknown. A formation energy has the Fermi level at the conduction edge, counts O from ½O₂ and H from ½H₂ at rest, and has Kumagai and Oba's correction for a charge's images. A level (q/q′) is the Fermi level at which those charges tie. Levels are counted from the same method's conduction edge in the perfect cell, with its atoms at rest, so a negative one is in the gap and a positive one in the band. A site that has no such form, as one that traps nothing, has no value. A random sample of defects was repeated, across some tens of amorphous oxides of In or Sn with various other cations. From each method's conduction edge, 136 levels lay on average 0.53 eV higher in r²SCAN than in the RPA with G₀W₀'s edge, and 0.38 higher in HSE06 (20 and 14% of G₀W₀'s gap). DD-PBE0's and HISS's differed from the RPA's by 2 and 4% of it (root mean squares), though their gaps are 19 and 23% wider. None of those was a one-electron level, or that of a hydroxyl's own search. Shallow forms may ionise in a larger cell. Nothing that this method gives for defects in this film has been checked against measurements. Against six measured amorphous oxides with Sn or Mg, HSE06's gaps were on average 31% too narrow, and HISS's and DD-PBE0's 12 and 15% off (root mean squares). What follows is of the same method in oxides of In, Ga and Zn alone. We found no measured thermodynamic level or formation energy of this defect in an amorphous film, so those and their trends with composition are unchecked. In crystalline ZnO, each method makes the vacancy deep, with no stable +1 charge, as is observed. Its filled level's depth there was 32% (1.0 eV) less than its absorption peak's energy in HSE06, which misses our bar of 0.8 eV, and 9 to 11% less in DD-PBE0 and HISS. With no bar set, 53 neutral vacancies' filled levels in amorphous InGaZnO₄ were compared with the mean optical depths of states in two sorts of transistor, which were put down to vacancies only by comparison with DFT. On average HSE06's were 17 and 31% too shallow, DD-PBE0's 36 and 13% too deep, and HISS's within 15%. HSE06's gap of amorphous InGaZnO₄ is 21% under measured ones, and DD-PBE0's and HISS's are 8 to 9% over."], "members": [{"member": "cell 1, site 114 (In4)", "r²SCAN": 3.63, "HSE06": 3.35, "DD-PBE0": 3.38, "HISS": 3.82, "HSE06, relaxed": 3.33}, {"member": "cell 1, site 85 (InW)", "r²SCAN": 4.49, "HSE06": 4.28, "DD-PBE0": 4.31, "HISS": 4.68, "HSE06, relaxed": 4.24}, {"member": "cell 1, site 86 (In4)", "r²SCAN": 3.22, "HSE06": 2.96, "DD-PBE0": 3.0, "HISS": 3.5, "HSE06, relaxed": 2.94}, {"member": "cell 1, site 89 (In3)", "note": "Its defect led to a lower form of the cell.", "r²SCAN": 3.37, "HSE06": 3.02, "DD-PBE0": 3.04, "HISS": 3.27, "HSE06, relaxed": 3.02}, {"member": "cell 2, site 117 (In2W)", "r²SCAN": 3.97, "HSE06": 3.78, "DD-PBE0": 3.82, "HISS": 4.3, "HSE06, relaxed": 3.78}, {"member": "cell 2, site 160 (In3)", "r²SCAN": 3.42, "HSE06": 3.25, "DD-PBE0": 3.28, "HISS": 3.73, "HSE06, relaxed": 3.23}, {"member": "cell 2, site 163 (In3)", "r²SCAN": 3.28, "HSE06": 2.94, "DD-PBE0": 2.99, "HISS": 3.33, "HSE06, relaxed": 2.94}, {"member": "cell 2, site 68 (W)", "r²SCAN": 4.42, "HSE06": 4.12, "DD-PBE0": 4.14, "HISS": 4.34, "HSE06, relaxed": 4.13}, {"member": "cell 3, site 117 (In3)", "r²SCAN": 2.76, "HSE06": 2.64, "DD-PBE0": 2.66, "HISS": 3.1, "HSE06, relaxed": 2.63}, {"member": "cell 3, site 161 (In4)", "r²SCAN": 3.29, "HSE06": 3.02, "DD-PBE0": 3.05, "HISS": 3.44, "HSE06, relaxed": 3.02}, {"member": "cell 3, site 64 (In3)", "r²SCAN": 3.24, "HSE06": 3.03, "DD-PBE0": 3.06, "HISS": 3.53, "HSE06, relaxed": 3.02}, {"member": "cell 4, site 111 (In2W2)", "note": "Its defect led to a lower form of the cell.", "r²SCAN": 3.93, "HSE06": 3.67, "DD-PBE0": 3.7, "HISS": 4.1, "HSE06, relaxed": 3.66}, {"member": "cell 4, site 127 (In2W)", "note": "Its defect led to a lower form of the cell.", "r²SCAN": 3.52, "HSE06": 3.34, "DD-PBE0": 3.37, "HISS": 3.87, "HSE06, relaxed": 3.33}, {"member": "cell 4, site 128 (In4)", "note": "Its defect led to a lower form of the cell.", "r²SCAN": 2.73, "HSE06": 2.69, "DD-PBE0": 2.73, "HISS": 3.36, "HSE06, relaxed": 2.71}, {"member": "cell 4, site 162 (In3)", "r²SCAN": 2.59, "HSE06": 2.28, "DD-PBE0": 2.31, "HISS": 2.63, "HSE06, relaxed": 2.29}, {"member": "cell 5, site 138 (In2W2)", "note": "Its own metals are InW.", "r²SCAN": 6.03, "HSE06": 5.77, "DD-PBE0": 5.8, "HISS": 6.3, "HSE06, relaxed": 5.73}, {"member": "cell 5, site 60 (In4)", "r²SCAN": 3.72, "HSE06": 3.4, "DD-PBE0": 3.43, "HISS": 3.76, "HSE06, relaxed": 3.38}, {"member": "cell 5, site 61 (In3)", "r²SCAN": 3.46, "HSE06": 3.22, "DD-PBE0": 3.25, "HISS": 3.66, "HSE06, relaxed": 3.21}, {"member": "cell 5, site 77 (InW2)", "note": "Its defect led to a lower form of the cell.", "r²SCAN": 4.76, "HSE06": 4.49, "DD-PBE0": 4.51, "HISS": 4.77, "HSE06, relaxed": 4.53}, {"member": "cell 6, site 117 (In2W)", "r²SCAN": 3.34, "HSE06": 3.09, "DD-PBE0": 3.13, "HISS": 3.49, "HSE06, relaxed": 3.1}, {"member": "cell 6, site 156 (In4)", "r²SCAN": 5.07, "HSE06": 4.87, "DD-PBE0": 4.92, "HISS": 5.43, "HSE06, relaxed": 4.83}, {"member": "cell 6, site 91 (In4)", "r²SCAN": 3.82, "HSE06": 3.57, "DD-PBE0": 3.61, "HISS": 3.99, "HSE06, relaxed": 3.57}, {"member": "cell 6, site 94 (In3W)", "r²SCAN": 4.27, "HSE06": 4.16, "DD-PBE0": 4.21, "HISS": 4.86, "HSE06, relaxed": 4.14}], "agreement": {"margin": 0.05, "all methods": {"on_each_member's_sign": {"agree": 23, "disagree": 0}, "on_each_pair's_order": {"agree": 225, "disagree": 12, "too_close_to_tell": 16}}, "HSE06 against r²SCAN": {"on_each_member's_sign": {"agree": 23, "disagree": 0}, "on_each_pair's_order": {"agree": 237, "disagree": 0, "too_close_to_tell": 16}, "mean_difference": -0.234, "mean_absolute_difference_as_percent_of_the_mean_size": 6.2, "mean_absolute_difference_in_changes_between_members_as_percent_of_their_mean_size": 9.7}, "DD-PBE0 against r²SCAN": {"on_each_member's_sign": {"agree": 23, "disagree": 0}, "on_each_pair's_order": {"agree": 234, "disagree": 1, "too_close_to_tell": 18}, "mean_difference": -0.201, "mean_absolute_difference_as_percent_of_the_mean_size": 5.4, "mean_absolute_difference_in_changes_between_members_as_percent_of_their_mean_size": 10.1}, "HISS against r²SCAN": {"on_each_member's_sign": {"agree": 23, "disagree": 0}, "on_each_pair's_order": {"agree": 225, "disagree": 12, "too_close_to_tell": 16}, "mean_difference": 0.214, "mean_absolute_difference_as_percent_of_the_mean_size": 6.1, "mean_absolute_difference_in_changes_between_members_as_percent_of_their_mean_size": 23.4}, "HSE06, relaxed against r²SCAN": {"on_each_member's_sign": {"agree": 23, "disagree": 0}, "on_each_pair's_order": {"agree": 236, "disagree": 0, "too_close_to_tell": 17}, "mean_difference": -0.242, "mean_absolute_difference_as_percent_of_the_mean_size": 6.5, "mean_absolute_difference_in_changes_between_members_as_percent_of_their_mean_size": 9.5}}}, {"quantity": "the barrier of the lowest hop found at charge +2 (the vacancy moves), in eV", "methods_and_checks": ["Plane-wave PAW DFT, in periodic amorphous cells of 52 to 72 metal atoms that a learned potential quenched and r²SCAN relaxed. r²SCAN found the structures, and the hybrids are single points there. DD-PBE0 has 1/ε∞ of exact exchange, and HISS is a double range-separated hybrid. \"HSE06, relaxed\" is no single point, but has each structure converged again in HSE06. At each charge DFT relaxed starting structures about the site, and for a full shell that stayed there a learned potential proposed more. The lowest form at the site was taken, which needn't be the lowest in the cell. Where hops were searched, it then settled, step by step, into any lower minimum that it reaches with its electrons kept, either over less than 0.2 eV or, if that minimum is no hop away, by a way no higher than its lowest hop. Values are for the settled form unless they say otherwise. No search was made for single electrons on one or two W ions, which r²SCAN may not hold. A vacancy lies at that O site of the perfect film which is left over when all O are matched to those by the least movement, so it can move while trapped electrons stay on some of the same metals. An ionised one often settles at another site, and its main level then includes that move. Annealing, which wasn't done, would let an ionised one find lower sites and the glass close up further about it, and so raise its levels. Where no other start held two electrons, some moved metals or an O by 1 to 3 Å to make room for them, and how fast such a form arises is unknown. A hop moves an O or H by over 1.5 Å to another site, or changes what an H is bonded to. It keeps any trapped electrons at every minimum and saddle on its way, and in r²SCAN has a barrier back of at least 0.15 eV. Its barrier is r²SCAN's highest saddle over the start, with no zero-point energy or correction for images. Where it has several, those within 0.1 eV of that one were tested too, and some lower ones, as where its prefactor is large. Its rate adds the waiting time over any of them that lengthens the wait by a quarter or more in some method. An untested one may still be the slowest. A rate is along that one way, and counts no time in any minimum but the start. A hop's end may fall further. A single hop may be undone, so these aren't the activation energies of diffusion. A hop is a site's lowest of its sort in r²SCAN, even where the defect would sooner ionise. A site has no value where none of that sort was converged, and may have none where its search suggests a lower one, so those that have one needn't be typical. Nor has it one in a method in which the hop is shallow, with a filled level at its start or a counted saddle over the conduction edge or within 0.3 eV of it. A random sample of defects was repeated, across some tens of amorphous oxides of In or Sn with various other cations. Against the RPA at the same structures, 227 barriers differed by 14% of their mean in r²SCAN, 8% in HSE06, 7% in DD-PBE0 and 18% in HISS (root mean squares). On average r²SCAN's were 7% lower, and HISS's 7% higher. The following tests are of the same methods in amorphous In–Ga–Zn oxides, and not in this film. Converged again in cells eight times as large, in r²SCAN at the lower cutoff, 61 barriers moved by 0.10 eV (root mean square; 12% of their mean), and most where the defect rearranges the film widely. Nine more had saddles whose filled level lay over r²SCAN's conduction edge or within 0.3 eV of it, and at least four of those ionised. Even with their electrons kept at the defect, the nine fell by 25% on average (17% in HSE06 at those structures), and two by over 75%. Nothing that this method gives for defects in this film has been checked against measurements. Against six measured amorphous oxides with Sn or Mg, HSE06's gaps were on average 31% too narrow, and HISS's and DD-PBE0's 12 and 15% off (root mean squares). What follows is of the same method in oxides of In, Ga and Zn alone. We found no measured barrier or rate that is known to be this defect's, so these values are unchecked. Models of films' anneals and transistors' drift that were built on like calculations have missed their tests against measurements."], "members": [{"member": "cell 1, site 114 (In4)", "r²SCAN": 0.48, "HSE06": 0.49, "DD-PBE0": 0.5, "HISS": 0.53, "HSE06, relaxed": 0.47}, {"member": "cell 1, site 85 (InW)", "r²SCAN": 0.37, "HSE06": 0.45, "DD-PBE0": 0.46, "HISS": 0.49}, {"member": "cell 1, site 86 (In4)", "r²SCAN": 0.73, "HSE06": 0.98, "DD-PBE0": 0.97, "HISS": 1.29}, {"member": "cell 1, site 89 (In3)", "note": "Its own metals are In4. Its defect led to a lower form of the cell.", "r²SCAN": 1.11, "HSE06": 1.12, "DD-PBE0": 1.12, "HISS": 1.16, "HSE06, relaxed": 1.15}, {"member": "cell 2, site 117 (In2W)", "note": "Its own metals are InW.", "r²SCAN": 0.41, "HSE06": 0.36, "DD-PBE0": 0.37, "HISS": 0.37, "HSE06, relaxed": 0.35}, {"member": "cell 2, site 160 (In3)", "r²SCAN": 0.86, "HSE06": 0.79, "DD-PBE0": 0.8, "HISS": 0.8}, {"member": "cell 2, site 163 (In3)", "r²SCAN": 0.79, "HSE06": 0.78, "DD-PBE0": 0.79, "HISS": 0.81, "HSE06, relaxed": 0.78}, {"member": "cell 2, site 68 (W)", "r²SCAN": 0.94, "HSE06": 1.05, "DD-PBE0": 1.06, "HISS": 1.23, "HSE06, relaxed": 1.05}, {"member": "cell 3, site 117 (In3)", "r²SCAN": 0.25, "HSE06": 0.22, "DD-PBE0": 0.22, "HISS": 0.29, "HSE06, relaxed": 0.26}, {"member": "cell 3, site 143 (In2W)", "note": "Its own metals are InW.", "r²SCAN": 0.35, "HSE06": 0.3, "DD-PBE0": 0.3, "HISS": 0.28, "HSE06, relaxed": 0.3}, {"member": "cell 3, site 64 (In3)", "r²SCAN": 0.26, "HSE06": 0.32, "DD-PBE0": 0.32, "HISS": 0.32, "HSE06, relaxed": 0.32}, {"member": "cell 4, site 111 (In2W2)", "note": "Its own metals are In2W. Its defect led to a lower form of the cell.", "r²SCAN": 0.57, "HSE06": 0.66, "DD-PBE0": 0.67, "HISS": 0.7, "HSE06, relaxed": 0.62}, {"member": "cell 4, site 127 (In2W)", "note": "Its own metals are InW. Its defect led to a lower form of the cell.", "r²SCAN": 1.72, "HSE06": 1.56, "DD-PBE0": 1.56, "HISS": 1.41, "HSE06, relaxed": 1.48}, {"member": "cell 4, site 128 (In4)", "note": "Its defect led to a lower form of the cell.", "r²SCAN": 0.47, "HSE06": 0.46, "DD-PBE0": 0.46, "HISS": 0.49, "HSE06, relaxed": 0.44}, {"member": "cell 4, site 162 (In3)", "r²SCAN": 0.53}, {"member": "cell 5, site 138 (In2W2)", "note": "Its own metals are In2W.", "r²SCAN": 0.22, "HSE06": 0.28, "DD-PBE0": 0.28}, {"member": "cell 5, site 60 (In4)", "note": "Its own metals are In3.", "r²SCAN": 0.51, "HSE06": 0.56, "DD-PBE0": 0.57, "HISS": 0.65, "HSE06, relaxed": 0.56}, {"member": "cell 5, site 61 (In3)", "note": "Its own metals are In3W.", "r²SCAN": 0.23, "HISS": 0.23}, {"member": "cell 5, site 77 (InW2)", "note": "Its own metals are In2W. Its defect led to a lower form of the cell.", "r²SCAN": 1.32, "HSE06": 1.47, "DD-PBE0": 1.47, "HISS": 1.6, "HSE06, relaxed": 1.44}, {"member": "cell 6, site 117 (In2W)", "note": "Its own metals are In3.", "r²SCAN": 0.34, "HSE06": 0.36, "DD-PBE0": 0.36, "HISS": 0.37, "HSE06, relaxed": 0.34}, {"member": "cell 6, site 156 (In4)", "r²SCAN": 0.55, "HSE06": 0.44, "DD-PBE0": 0.44, "HISS": 0.37, "HSE06, relaxed": 0.43}, {"member": "cell 6, site 91 (In4)", "r²SCAN": 0.65, "HSE06": 0.68, "DD-PBE0": 0.7, "HISS": 0.83, "HSE06, relaxed": 0.68}, {"member": "cell 6, site 94 (In3W)", "note": "Its own metals are In4.", "r²SCAN": 0.5, "HSE06": 0.65, "DD-PBE0": 0.66, "HISS": 0.88, "HSE06, relaxed": 0.66}]}, {"quantity": "the barrier of the lowest hop found at charge 0 (the vacancy moves), in eV", "methods_and_checks": ["Plane-wave PAW DFT, in periodic amorphous cells of 52 to 72 metal atoms that a learned potential quenched and r²SCAN relaxed. r²SCAN found the structures, and the hybrids are single points there. DD-PBE0 has 1/ε∞ of exact exchange, and HISS is a double range-separated hybrid. \"HSE06, relaxed\" is no single point, but has each structure converged again in HSE06. At each charge DFT relaxed starting structures about the site, and for a full shell that stayed there a learned potential proposed more. The lowest form at the site was taken, which needn't be the lowest in the cell. Where hops were searched, it then settled, step by step, into any lower minimum that it reaches with its electrons kept, either over less than 0.2 eV or, if that minimum is no hop away, by a way no higher than its lowest hop. Values are for the settled form unless they say otherwise. No search was made for single electrons on one or two W ions, which r²SCAN may not hold. A vacancy lies at that O site of the perfect film which is left over when all O are matched to those by the least movement, so it can move while trapped electrons stay on some of the same metals. An ionised one often settles at another site, and its main level then includes that move. Annealing, which wasn't done, would let an ionised one find lower sites and the glass close up further about it, and so raise its levels. Where no other start held two electrons, some moved metals or an O by 1 to 3 Å to make room for them, and how fast such a form arises is unknown. A hop moves an O or H by over 1.5 Å to another site, or changes what an H is bonded to. It keeps any trapped electrons at every minimum and saddle on its way, and in r²SCAN has a barrier back of at least 0.15 eV. Its barrier is r²SCAN's highest saddle over the start, with no zero-point energy or correction for images. Where it has several, those within 0.1 eV of that one were tested too, and some lower ones, as where its prefactor is large. Its rate adds the waiting time over any of them that lengthens the wait by a quarter or more in some method. An untested one may still be the slowest. A rate is along that one way, and counts no time in any minimum but the start. A hop's end may fall further. A single hop may be undone, so these aren't the activation energies of diffusion. A hop is a site's lowest of its sort in r²SCAN, even where the defect would sooner ionise. A site has no value where none of that sort was converged, and may have none where its search suggests a lower one, so those that have one needn't be typical. Nor has it one in a method in which the hop is shallow, with a filled level at its start or a counted saddle over the conduction edge or within 0.3 eV of it. A random sample of defects was repeated, across some tens of amorphous oxides of In or Sn with various other cations. Against the RPA at the same structures, 227 barriers differed by 14% of their mean in r²SCAN, 8% in HSE06, 7% in DD-PBE0 and 18% in HISS (root mean squares). On average r²SCAN's were 7% lower, and HISS's 7% higher. The following tests are of the same methods in amorphous In–Ga–Zn oxides, and not in this film. Converged again in cells eight times as large, in r²SCAN at the lower cutoff, 61 barriers moved by 0.10 eV (root mean square; 12% of their mean), and most where the defect rearranges the film widely. Nine more had saddles whose filled level lay over r²SCAN's conduction edge or within 0.3 eV of it, and at least four of those ionised. Even with their electrons kept at the defect, the nine fell by 25% on average (17% in HSE06 at those structures), and two by over 75%. Nothing that this method gives for defects in this film has been checked against measurements. Against six measured amorphous oxides with Sn or Mg, HSE06's gaps were on average 31% too narrow, and HISS's and DD-PBE0's 12 and 15% off (root mean squares). What follows is of the same method in oxides of In, Ga and Zn alone. We found no measured barrier or rate that is known to be this defect's, so these values are unchecked. Models of films' anneals and transistors' drift that were built on like calculations have missed their tests against measurements."], "members": [{"member": "cell 1, site 114 (In4)", "note": "In r²SCAN it would probably ionise first.", "DD-PBE0": 1.92, "HISS": 2.15, "HSE06, relaxed": 1.82}, {"member": "cell 1, site 86 (In4)", "DD-PBE0": 0.52, "HISS": 0.69}, {"member": "cell 1, site 89 (In3)", "note": "Its defect led to a lower form of the cell. In r²SCAN it would probably ionise first.", "r²SCAN": 0.97, "HSE06": 1.05, "DD-PBE0": 1.07, "HISS": 1.21, "HSE06, relaxed": 1.06}, {"member": "cell 2, site 160 (In3)", "note": "In r²SCAN it would probably ionise first.", "HSE06": 1.65, "DD-PBE0": 1.71, "HISS": 1.98, "HSE06, relaxed": 1.66}, {"member": "cell 2, site 68 (W)", "note": "In r²SCAN it would probably ionise first.", "r²SCAN": 0.36, "HSE06": 0.53, "DD-PBE0": 0.56, "HISS": 0.8, "HSE06, relaxed": 0.53}, {"member": "cell 3, site 117 (In3)", "r²SCAN": 1.35, "HSE06": 1.43, "DD-PBE0": 1.46, "HISS": 1.73, "HSE06, relaxed": 1.44}, {"member": "cell 3, site 161 (In4)", "HSE06": 0.23, "DD-PBE0": 0.25}, {"member": "cell 3, site 64 (In3)", "note": "In r²SCAN it would probably ionise first.", "HSE06": 1.63, "DD-PBE0": 1.72, "HISS": 2.07, "HSE06, relaxed": 1.62}, {"member": "cell 4, site 111 (In2W2)", "note": "Its defect led to a lower form of the cell. In r²SCAN it would probably ionise first.", "r²SCAN": 2.73, "HSE06": 2.99, "DD-PBE0": 3.04, "HISS": 3.49}, {"member": "cell 4, site 128 (In4)", "note": "Its defect led to a lower form of the cell. In r²SCAN it would probably ionise first.", "r²SCAN": 1.34, "HSE06": 1.35, "DD-PBE0": 1.37, "HISS": 1.52, "HSE06, relaxed": 1.32}, {"member": "cell 4, site 162 (In3)", "DD-PBE0": 1.89, "HISS": 2.29, "HSE06, relaxed": 1.76}, {"member": "cell 5, site 60 (In4)", "note": "In r²SCAN it would probably ionise first.", "DD-PBE0": 1.99, "HSE06, relaxed": 1.84}, {"member": "cell 5, site 61 (In3)", "note": "In r²SCAN it would probably ionise first.", "DD-PBE0": 1.37}, {"member": "cell 5, site 77 (InW2)", "note": "Its defect led to a lower form of the cell. In r²SCAN it would probably ionise first.", "r²SCAN": 0.88, "HSE06": 0.96, "DD-PBE0": 0.97, "HISS": 1.13, "HSE06, relaxed": 0.95}, {"member": "cell 6, site 91 (In4)", "note": "In r²SCAN it would probably ionise first.", "HSE06": 1.29, "DD-PBE0": 1.37, "HISS": 1.72, "HSE06, relaxed": 1.28}]}]}